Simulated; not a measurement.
{"formula": "RhSeF", "space_group": "P3m1", "property": "orbital make-up of the electronic states", "method": {"name": "r²SCAN+rVV10, with Löwdin's projections of the states", "program": "our DFT code", "known_error": "In our tests on 61 crystals, our DFT code and VASP agreed within 0.05 eV on a centre and 1 point on a share nine times in ten, but another choice of orbitals often changes a share by 10 to 60% of itself, and typically moves a centre by 0.1 eV, or by 0.3 for an early metal's d and 0.7 for a metal's p."}, "notes": ["Our DFT code projects the states on free atoms' orbitals, made orthogonal by Löwdin's method, and our own script averages over energy, so counts and shares are approximate.", "A shell's centre is the mean energy of the middle 80% of its filled states, over all its element's atoms, and its marks are the means around their 10% and 90% points. Its count includes its share of the bonds, so a formally empty shell has one too.", "What a shell has below the lowest energy that is counted, as in the 2s bands of N, O and F, is left out, so its count can be short.", "Energies are from the valence-band top, and states are counted down to −12 eV. A shell may have gaps between its marks, so its centre is a mean and needn't be a level. Weight in a distant band can pull a mark far out, and the centre too.", "The shares of the highest filled and the lowest empty state are means over any states that are degenerate with them. Those within 0.3 eV can differ, since a flatter band nearby can outweigh that state.", "The rest of the states lies in shells that aren't named, such as most elements' outer s, or in no orbital, as between the atoms. Most metals' empty p shells aren't projected on, so their neighbours' counts and shares take in part of that weight.", "These states are calculated without spin–orbit coupling, which would split Se 4p."], "caution": "The crystal's structure or ground state is in some doubt; see the notes after the results.", "values": {"filled_shells": {"Rh 4d": {"electrons_per_atom": 7.8, "centre_eV": -2.19, "lower_mark_eV": -5.4, "upper_mark_eV": -0.8}, "Se 4p": {"electrons_per_atom": 3.9, "centre_eV": -3.77, "lower_mark_eV": -6.0, "upper_mark_eV": -1.1}, "F 2p": {"electrons_per_atom": 5.6, "centre_eV": -4.85, "lower_mark_eV": -6.0, "upper_mark_eV": -2.2}}, "shares_within_0.3_eV_of_the_valence_band_top_percent": {"Rh 4d": 50, "Se 4p": 43, "F 2p": 2, "the rest": 6}, "shares_within_0.3_eV_of_the_conduction_band_bottom_percent": {"Rh 4d": 56, "Se 4p": 36, "F 2p": 2, "the rest": 5}, "shares_of_the_highest_filled_state_percent": {"Rh 4d": 48, "Se 4p": 47, "F 2p": 1, "the rest": 4}, "shares_of_the_lowest_empty_state_percent": {"Rh 4d": 60, "Se 4p": 36, "F 2p": 1, "the rest": 4}}, "structure": {"cell": {"a": 3.394, "c": 4.834}, "sites": [["Rh", "1a", 0, 0, 0], ["Se", "1b", "1/3", "2/3", 0.2677], ["F", "1c", "2/3", "1/3", 0.7602]], "relaxed_in": "r²SCAN+rVV10", "starting_structure": "a calculated one from the Open Quantum Materials Database"}, "ground_state": {"method": "r²SCAN+rVV10", "program": "our DFT code", "energy_above_hull_meV_per_atom": 0, "magnetic_order": "none"}, "notes_on_the_results": {"notes": ["The remaining notes are on the crystal's structure and ground state.", "In our tests on compounds of Rh, Ir, Pd, Pt or Au with oxygen or a halogen, so narrow a gap in r²SCAN+rVV10 was typically 45 to 65% narrower than HSE06's, which may itself be too wide."]}, "run_times": {"this_property": ["Our DFT code, r²SCAN+rVV10 single point with density of states (3 atoms, 600 k-points, 4,332-point k-mesh for the density of states): 36 s on 4 vCPUs (Intel Xeon)."]}}